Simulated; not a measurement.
{"formula": "BiVO2(SeO3)2", "space_group": "P2_1/c", "property": "relaxed structure and ground state", "method": {"name": "r²SCAN+rVV10", "program": "dft", "spin_orbit_shift_from": {"band gap": "r²SCAN+rVV10+SOC", "formation energy": "r²SCAN+rVV10+SOC"}, "in_general": "The crystal is relaxed with density functional theory in a plane-wave PAW code, using r²SCAN+rVV10, with spin. That is r²SCAN, a meta-GGA functional, with the nonlocal rVV10 term for dispersion forces. DFT starts from a learned potential's guess (PET-MAD or PET-OMat) where that lies near the starting structure, and from the starting structure too where the guess goes far. A few collinear magnetic orders are tried wherever a moment survives, and the relaxation keeps the starting symmetry unless such an order lowers it. All this is at 0 K, for perfectly ordered crystals, without zero-point energy, spin–orbit coupling or a Hubbard U."}, "values": {"volume_Å3_per_atom": 13.53, "density_g_per_cm3": 5.58, "formation_energy_eV_per_atom": -1.479, "cohesive_energy_eV_per_atom": 4.45, "band_gap_eV": 2.4, "least_direct_gap_eV": 2.6, "formation_energy_with_spin_orbit_eV_per_atom": -1.432, "band_gap_with_spin_orbit_eV": 2.38, "magnetic_order": "none"}, "structure": {"cell": {"a": 6.758, "b": 7.1, "c": 27.063, "beta": 90.49}, "sites": [["Bi", "4e", 0.0731, 0.2346, 0.2869], ["Bi", "4e", 0.3794, 0.7317, 0.3195], ["V", "4e", 0.3659, 0.0377, 0.5552], ["V", "4e", 0.3903, 0.52, 0.5576], ["Se", "4e", 0.0273, 0.2497, 0.4249], ["Se", "4e", 0.1124, 0.2338, 0.1677], ["Se", "4e", 0.2049, 0.7484, 0.9571], ["Se", "4e", 0.4537, 0.7362, 0.1813], ["O", "4e", 0.0152, 0.5912, 0.8025], ["O", "4e", 0.0263, 0.5631, 0.3037], ["O", "4e", 0.0409, 0.7372, 0.1349], ["O", "4e", 0.0994, 0.561, 0.0511], ["O", "4e", 0.1051, 0.5577, 0.555], ["O", "4e", 0.1972, 0.7469, 0.396], ["O", "4e", 0.302, 0.2467, 0.036], ["O", "4e", 0.3086, 0.2252, 0.2082], ["O", "4e", 0.3012, 0.7332, 0.2313], ["O", "4e", 0.3599, 0.5601, 0.4713], ["O", "4e", 0.3627, 0.5574, 0.969], ["O", "4e", 0.3763, 0.0629, 0.3056], ["O", "4e", 0.3762, 0.093, 0.8031], ["O", "4e", 0.4051, 0.0692, 0.6138], ["O", "4e", 0.4275, 0.0464, 0.1147], ["O", "4e", 0.4345, 0.7512, 0.5586]], "relaxed_in": "r²SCAN+rVV10", "starting_structure": "a measured one from the Crystallography Open Database", "before_relaxation": {"space_group": "P2_1/c", "cell": {"a": 6.782, "b": 7.176, "c": 27.047, "beta": 90.3}, "sites": [["Bi", "4e", 0.0743, 0.2338, 0.289], ["Bi", "4e", 0.3823, 0.7316, 0.3182], ["V", "4e", 0.3599, 0.0396, 0.5529], ["V", "4e", 0.387, 0.5223, 0.5569], ["Se", "4e", 0.0298, 0.249, 0.4252], ["Se", "4e", 0.1079, 0.2353, 0.1683], ["Se", "4e", 0.2087, 0.7496, 0.9566], ["Se", "4e", 0.4562, 0.7366, 0.1801], ["O", "4e", 0.0179, 0.5936, 0.8022], ["O", "4e", 0.0274, 0.5639, 0.3044], ["O", "4e", 0.0385, 0.7354, 0.1347], ["O", "4e", 0.0947, 0.5642, 0.0505], ["O", "4e", 0.1004, 0.5615, 0.5552], ["O", "4e", 0.209, 0.747, 0.3954], ["O", "4e", 0.2946, 0.2479, 0.0342], ["O", "4e", 0.3042, 0.2288, 0.2076], ["O", "4e", 0.3075, 0.7336, 0.2304], ["O", "4e", 0.3613, 0.5626, 0.4719], ["O", "4e", 0.3646, 0.5622, 0.9705], ["O", "4e", 0.3732, 0.0655, 0.3074], ["O", "4e", 0.3741, 0.0946, 0.8054], ["O", "4e", 0.3984, 0.0696, 0.612], ["O", "4e", 0.4186, 0.0487, 0.114], ["O", "4e", 0.4385, 0.7485, 0.5601]]}}, "measured": ["The calculation began from the structure of COD 4315916 (Li et al., Inorganic Chemistry, 2010, doi:10.1021/ic100462r)."], "notes_on_the_results": {"notes": ["Relaxed BiVO₂(SeO₃)₂: space group P2_1/c, 96 atoms in the primitive cell, 13.53 Å³ per atom, 5.58 g/cm³", "Neighbours: Bi1 and Bi2 have 9 O at 2.24 to 2.81 Å. V1 and V2 have 6 O (2 at 1.62 to 1.67, 3 at 1.94 to 2.09 and 1 at 2.36 to 2.43 Å, the nearest two 103 to 104° apart) [VO₆ octahedron, uneven bonds, angles 73 to 104°]. Se1, Se2, Se3 and Se4 have 3 O at 1.65 to 1.76 Å [SeO₃ trigonal pyramid]. O1 and O2 have 1 Se at 1.72 Å and 3 Bi (1 at 2.38 to 2.40 and 2 at 2.70 to 2.81 Å). O3 and O6 have 1 Se at 1.65 to 1.68 Å and 1 Bi at 2.26 to 2.42 Å (Se–O–Bi 144 to 148°). O4 and O5 have 1 Se at 1.72 Å and 1 V at 1.94 to 1.95 Å (Se–O–V 128 to 137°). O7 and O16 have 2 V (1 at 1.67 and 1 at 2.07 to 2.09 Å) (133 to 157° apart). O8 has 1 Se at 1.71 Å and 2 Bi at 2.24 and 2.67 Å. O9, O12 and O13 have 1 Se at 1.71 to 1.72 Å and 2 Bi at 2.35 to 2.57 Å. O10 and O11 have 1 Se at 1.75 to 1.76 Å and 2 V (1 at 1.95 to 1.96 and 1 at 2.36 to 2.43 Å). O14 and O15 have 1 V at 1.62 to 1.63 Å and 1 Bi at 2.56 to 2.71 Å (V–O–Bi 144 to 152°). The shortest V–V distance is 3.43 Å.", "The strongest bonds, judged by their lengths, form a three-dimensional network, which would be layers without the V–O bonds of 2.36 Å or more.", "DFT ends in this structure both from the starting structure and from a learned potential's guess.", "Formation energy: −1.479 eV per atom, from rhombohedral Bi (space group R-3m), bcc V (space group Im-3m), trigonal Se (space group P3_121) and O₂ molecules.", "Magnetism: no moments survive from a start with parallel spins.", "Band gap (r²SCAN+rVV10): 2.40 eV, indirect, from the zone-boundary point k = (0.5, 0.5, 0) to Γ. The least direct gap is 2.60 eV, at the zone-boundary point k = (0.5, 0, 0). Here k is in the reciprocal axes of the conventional cell.", "Band gap in r²SCAN+rVV10, with spin–orbit coupling: 2.38 eV, against 2.40 eV without it. With it the least direct gap is 2.59 eV.", "In r²SCAN+rVV10 the coupling raises the formation energy by 0.047 eV per atom, to −1.432."]}, "run_times": {"this_calculation": ["The learned potential PET-OMat, first guess at the structure, which DFT may not use (96 atoms): 28 s on 4 vCPUs (Intel Xeon).", "r²SCAN+rVV10 single point, 4 runs (96 atoms): from 28 s (9 k-points) to 62 s (12 k-points, spin-polarised) on 16 vCPUs, summing to 3.0 min.", "r²SCAN+rVV10 relaxation, 2 runs (96 atoms): 68 s (12 k-points, 10 steps) and 68 s (9 k-points, 9 steps) on 16 vCPUs (AMD EPYC).", "r²SCAN+rVV10 single point with band energies, 2 runs (96 atoms, 12 k-points): 88 s (bands at 42 k-points) and 93 s (bands at 36 k-points) on 16 vCPUs (AMD EPYC).", "r²SCAN+rVV10+SOC single point with band energies (96 atoms, 9 k-points, bands at 14 k-points): 3.5 min on 16 vCPUs (AMD EPYC).", "Together these used 3.2 vCPU-hours."]}}